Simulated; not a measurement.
{"formula": "C17H10Br2F2N6", "space_group": "P2_1/m", "property": "relaxed structure and formation energy", "method": {"name": "r²SCAN+rVV10", "program": "dft", "known_error": "On molecular and organic crystals with hydrogen in our tests, none with a Hubbard U, it put 14 formation energies 0.1 eV per atom below their measured enthalpies, and made volumes 5% too small, on average. Its competing phases and elements may have used any of our builds. Put on one zero, their energies agreed within 0.13 meV per atom in nine of ten, but about one magnetic run in fifty ended in another state."}, "notes": ["The hull is built from a list of measured and predicted phases of these elements, in the same method. Most of those were relaxed by a learned potential and then loosely by DFT, which in a few left the potential's cell as it was.", "The formation energy leaves out zero-point energy, which matters with so much hydrogen.", "The cohesive energy is relative to free atoms, and not to free molecules.", "An organic compound can lie far above the hull and still keep, since its bonds change only over high barriers.", "The groups are judged by their atoms' distances, and leave out bonds to metals.", "A label such as C1 counts that element's sites, in the structure's order.", "The formation energy is relative to graphite, H₂ molecules, N₂ molecules, solid Br₂ and F₂ molecules.", "Our list of phases has no other structure of this formula, so none was compared.", "In a crystal of molecules, the gap in r²SCAN+rVV10 was typically 35 to 45% narrower than by G₀W₀ in our tests."], "values": {"formation_energy_eV_per_atom": -0.016, "energy_above_hull_meV_per_atom": 369, "cohesive_energy_eV_per_atom": 5.1, "band_gap_eV": 2.76, "gap_is_direct": false, "least_direct_gap_eV": 2.85, "density_g_per_cm3": 1.99, "volume_Å3_per_atom": 11.21, "magnetic_order": "none", "covalent_groups_of_non_metals_per_formula_unit": {"C17H10Br2F2N6": 1}, "dimensions_of_bonding": 0, "is_polar": false, "nearest_neighbours_Å": {"C–H": 1.08, "N–N": 1.29, "C–F": 1.33, "C–N": 1.36, "C–C": 1.38, "C–Br": 1.9}, "neighbours": {"C1": "2 F at 1.33 and 1.34 Å and 2 N at 1.44 Å", "C2, C3, C5 and C6": "1 H at 1.08 Å and 2 C at 1.39 to 1.40 Å (C–C–C 119 to 121°)", "C4": "2 C at 1.39 Å (121° apart) and 1 Br at 1.90 Å", "C7": "3 C (2 at 1.40 and 1 at 1.45 Å)", "C8": "1 H at 1.08 Å, 1 N at 1.36 Å and 1 C at 1.38 Å (N–C–C 104°)", "C9": "1 N at 1.37 Å and 2 C at 1.38 and 1.45 Å", "H1, H2, H3, H4 and H5": "1 C at 1.08 Å", "N1": "2 C at 1.36 and 1.44 Å and 1 N at 1.36 Å", "N2": "2 N at 1.29 and 1.36 Å (106° apart)", "N3": "1 N at 1.29 Å and 1 C at 1.37 Å (N–N–C 110°)", "Br": "1 C at 1.90 Å", "F1 and F2": "1 C at 1.33 to 1.34 Å"}, "lowest_mixture_of_other_formulas": [{"formula": "C", "share_of_atoms": 0.46}, {"formula": "NH4Br", "space_group": "P-43m", "share_of_atoms": 0.233, "formation_energy_eV_per_atom": -0.6, "structure_is_from": "the Materials Project"}, {"formula": "NH4(HF)3F", "space_group": "R3c", "share_of_atoms": 0.162, "formation_energy_eV_per_atom": -1.365, "structure_is_from": "the Materials Project"}, {"formula": "N2", "space_group": "P4_2/mnm", "share_of_atoms": 0.105, "formation_energy_eV_per_atom": -0.047, "structure_is_from": "the Materials Project"}, {"formula": "NH4Br3", "space_group": "Pnma", "share_of_atoms": 0.041, "formation_energy_eV_per_atom": -0.467, "structure_is_by_analogy": true}], "energy_above_that_mixture_meV_per_atom": 369}, "structure": {"cell": {"a": 4.476, "b": 33.504, "c": 5.572, "beta": 97}, "sites": [["C", "2e", -0.0459, 0.25, 0.4382], ["C", "4f", 0.0051, 0.1037, 0.8228], ["C", "4f", 0.0814, 0.5738, 0.5751], ["C", "4f", 0.0595, 0.0739, 0.6609], ["C", "4f", 0.1989, 0.6337, 0.2514], ["C", "4f", 0.2852, 0.604, 0.6474], ["C", "4f", 0.3475, 0.6341, 0.4868], ["C", "4f", 0.3024, 0.1931, 0.5708], ["C", "4f", 0.4375, 0.1654, 0.4356], ["H", "4f", 0.0372, 0.5503, 0.6994], ["H", "4f", 0.1198, 0.1038, 1.0049], ["H", "4f", 0.2403, 0.6569, 0.1241], ["H", "4f", 0.3985, 0.604, 0.8305], ["H", "4f", 0.3107, 0.1983, 0.7625], ["N", "4f", 0.1208, 0.2141, 0.4037], ["N", "4f", 0.1443, 0.2011, 0.1763], ["N", "4f", 0.3328, 0.1717, 0.1973], ["Br", "4f", 0.3266, 0.0319, 0.769], ["F", "2e", 0.7048, 0.25, 0.2811], ["F", "2e", 0.8847, 0.25, 0.6649]], "relaxed_in": "r²SCAN+rVV10", "before_relaxation": {"source": "a measured one from the Crystallography Open Database", "space_group": "P2_1/m", "cell": {"a": 4.637, "b": 33.771, "c": 5.601, "beta": 96.29}, "sites": [["C", "2e", 0.021, 0.25, 0.4372], ["C", "4f", 0.0265, 0.1047, 0.8236], ["C", "4f", 0.0684, 0.5732, 0.5605], ["C", "4f", 0.0726, 0.0745, 0.6696], ["C", "4f", 0.1644, 0.6345, 0.2505], ["C", "4f", 0.263, 0.603, 0.6342], ["C", "4f", 0.3148, 0.6339, 0.4809], ["C", "4f", 0.3464, 0.1932, 0.5714], ["C", "4f", 0.4783, 0.1656, 0.4412], ["H", "4f", 0.0328, 0.5526, 0.6637], ["H", "4f", 0.1236, 0.105, 0.9772], ["H", "4f", 0.1936, 0.6551, 0.1465], ["H", "4f", 0.3625, 0.6024, 0.7877], ["H", "4f", 0.3638, 0.1965, 0.7364], ["N", "4f", 0.1783, 0.2143, 0.4056], ["N", "4f", 0.2084, 0.2015, 0.1791], ["N", "4f", 0.386, 0.1717, 0.2025], ["Br", "4f", 0.3344, 0.0332, 0.7765], ["F", "2e", 0.7803, 0.25, 0.2825], ["F", "2e", 0.9454, 0.25, 0.6612]]}}, "measured": ["Measured at 180 K: a = 4.637 Å, b = 33.771 Å, c = 5.601 Å and β = 96.29° (Ziabko et al., Chemical Communications, 2024; COD 7133983). The relaxed volume is 4.9% smaller. In the measured cell, the relaxed fractional coordinates put the farthest atom 0.35 Å from its measured place."], "notes_on_the_results": {"notes": ["DFT reaches this structure both by itself and after a learned potential has taken the relaxation's first steps. No distortion of lower symmetry was looked for, except any that an order of spins or orbitals brings, so the crystal may be unstable against one.", "The strongest bonds, judged by their lengths, form separate C₁₇H₁₀N₆Br₂F₂ groups, and the shortest contact between those is H–H at 2.24 Å. Between atoms other than H it is N–F at 2.99 Å.", "No moments survive from a start with parallel spins.", "The band gap is indirect, from the zone-boundary point k = (0.5, 0, −0.5) to Γ. The least direct gap lies at the zone-boundary point k = (0.5, 0, 0). Here k is in the reciprocal axes of the conventional cell."]}, "run_times": {"relaxation_and_ground_state": ["The learned potential PET-MAD, first guess at the structure, which DFT may not use (74 atoms): 37 s on 4 vCPUs (AMD EPYC).", "r²SCAN+rVV10 single point, 2 runs (74 atoms, 20 k-points, spin-polarised): 32 to 34 s each on 16 vCPUs (Intel Xeon).", "r²SCAN+rVV10 relaxation, 4 runs (74 atoms): from 19 s (20 k-points, 2 steps) to 81 s (20 k-points, 15 steps) on 16 vCPUs (Intel Xeon), summing to 2.8 min.", "r²SCAN+rVV10 single point with band energies, 2 runs (74 atoms, 20 k-points): 19 s (bands at 20 k-points) and 35 s (bands at 61 k-points) on 16 vCPUs (Intel Xeon).", "Together these used 79 vCPU-minutes."]}}